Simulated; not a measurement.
{"formula": "Ta4Ru5Sn", "space_group": "P4/mmm", "property": "optical response and colour of a metal", "method": {"name": "r²SCAN", "program": "dft", "known_error": "In our tests on 21 metals, its reflectance near 633 nm missed the measured one by 4 percentage points in the median, but by 19 to 28 in copper, TiN and AuAl₂, and in an earlier test by 38 in VN."}, "notes": ["The spectrum is that of independent particles, without local fields or spin–orbit coupling. The free electrons' damping isn't calculated, but taken as 0.1 eV. The transitions between bands are smeared by 0.1 eV, and their lifetimes, which would smooth peaks and dips, are left out.", "A reflectance is a flat surface's at normal incidence, and the colour is that of its mirror reflection in daylight. They and ε are means over polarisations. The film is free-standing and has that mean ε, and the sunlight is AM1.5G. The sphere is far smaller than the wavelength, and a value for a range is a mean over photon energy.", "These are the figures of the magnetic order that is given, and can change much with that order. The plasma energy and colour can be far off if the moments are false.", "The lowest plasmon is taken as the first energy at which ε₁ rises through zero with an ε₂ under 2, or under 5 if that zero is sharp. The strongest peak of energy loss can lie far higher. Over 8 eV ε₁ often grazes zero, so the plasmon can be many eV wide, and another zero could have counted. Its energy hasn't been tested against measurement.", "The remaining notes are on the crystal's structure and ground state.", "The magnetic orders were compared without spin–orbit coupling, which is strong on Ru, and can change which is lowest."], "caution": "The crystal's structure or ground state is in some doubt; see the notes after the results.", "values": {"unscreened_plasma_energy_of_free_electrons_eV": 4.14, "least_unscreened_plasma_energy_over_polarisations_eV": 1.63, "polarisation_of_plasmon_and_onset": "across c", "lowest_plasmon_eV": 16.58, "interband_onset_eV": null, "reflectance_percent": {"450 nm": 54, "550 nm": 52, "633 nm": 48, "650 nm": 47}, "permittivity_at_633_nm": {"ε1": 15, "ε2": 19}, "interband_ε2": {"0.5 eV": 65, "0.75 eV": 43, "1 eV": 30, "1.25 eV": 20, "1.5 eV": 14, "2 eV": 20, "3 eV": 26, "5 eV": 14}, "colour_CIELAB": {"L*": 77, "a*": -2, "b*": -3, "C*": 3}, "sunlight_absorbed_by_an_opaque_piece_percent": 44, "daylight_through_a_10_nm_film_percent": 18, "width_of_hyperbolic_range_eV": 0.0, "absorption_of_a_small_sphere_in_water_um2_per_um3": {"400 to 700 nm": 7.9, "700 to 1350 nm": 6.3}, "mean_interband_ε2_from_800_to_2500_nm": 31}, "structure": {"cell": {"a": 3.212, "c": 15.42}, "sites": [["Ta", "2g", 0, 0, 0.0995], ["Ta", "2g", 0, 0, 0.298], ["Ru", "1c", 0.5, 0.5, 0], ["Ru", "2h", 0.5, 0.5, 0.1989], ["Ru", "2h", 0.5, 0.5, 0.3959], ["Sn", "1b", 0, 0, 0.5]], "relaxed_in": "r²SCAN", "starting_structure": "a calculated one from the Alexandria database"}, "ground_state": {"method": "r²SCAN", "program": "dft", "energy_above_hull_meV_per_atom": 105, "magnetic_order": "ferromagnetic", "kind_of_order_is_decided_in_this_method": false}, "notes_on_the_results": {"notes": ["The free electrons' plasma energy is 4.14 eV (4.9 across c and 1.6 along c). The plasmon is given for light polarised across c, where the crystal conducts best. That polarisation's ε₁ first rises through zero at 1.40 eV, but with an ε₂ of 12 that is too damped to count as a plasmon. The lowest zero that is sharp, or has little loss, is the plasmon at 16.58 eV.", "Up to 8 eV, the mean ε₂ of the transitions between bands has a local peak of 26 at 2.9 eV. For light polarised across c, the ε₂ of the transitions between bands is already over 1 at 0.3 eV, the lowest energy that is looked at, so no onset is given. A clear window, in which it stays under 1 just above the plasmon, is looked for only where the plasmon lies under 5 eV.", "At 633 nm, depending on the polarisation, it reflects 45% across c and 52% along c, a contrast of 7 points.", "Between 0.5 and 5 eV, a small sphere of it in water absorbs with its most prominent peak at 1.40 eV, where its cross-section for each volume is 9.6 μm² per μm³ and ε is 0.00 + 12i for the polarisation that absorbs most. By 5 eV that cross-section has risen further, to 38. The sphere's plasmon needs ε₁ near −3.5 and a small ε₂.", "From 0.3 eV, the lowest energy that is looked at, to 0.90 eV, ε₁ is negative for one polarisation and positive for another, and that is the widest of several such stretches. But to count as hyperbolic it has to be larger in size than ε₂ in both, and no such range is 0.05 eV wide. Within that stretch it comes nearest at 0.64 eV, where ε is −64 + 48i across c and 24 + 68i along c.", "The remaining notes are on the crystal's structure and ground state.", "The magnetic order is undecided, since the lowest states are too close to rank with confidence. DFT often gives a metal weak moments that the real one lacks, so this one's may not be real."]}, "run_times": {"this_property": ["r²SCAN single point with independent-particle optics (10 atoms, 576 k-points, 288-point k-mesh for the optics, 172 bands, k·p interpolation between the k-points, spin-polarised): 57 s on 16 vCPUs (AMD EPYC)."]}}